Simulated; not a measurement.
{"formula": "YFe3Si2", "space_group": "P6/mmm", "property": "Bader charges", "method": {"name": "r²SCAN, with Bader's analysis of the density", "program": "our DFT code", "known_error": "In our tests on over 100 crystals, our DFT code's and VASP's mean charges of an element differed by 0.01 e in the median, and by about 0.3 e at most, in perchlorates, where our DFT code's match a calculation with all the electrons."}, "notes": ["A Bader charge is not an oxidation state: in a salt it's usually smaller, and in an alloy it also counts how the atoms share the space.", "Our own script averages the atoms' charges, and gives any maximum of the density on a bond between two like atoms of a non-metal or metalloid to those atoms.", "Electrons between the atoms, as in an electride, count as an atom's unless the density has a maximum there.", "The remaining notes are on the crystal's structure and ground state.", "r²SCAN puts the magnetic metals Cr, Fe and Co too low in energy beside many of their compounds, so one that has been made can seem unstable, most of all where that element is among its competing phases.", "r²SCAN can give a metal moments that are too large, or that the real one lacks, and can choose the wrong order."], "structure": {"cell": {"a": 5.119, "c": 3.793}, "sites": [["Y", "1a", 0, 0, 0], ["Fe", "3g", 0.5, 0, 0.5], ["Si", "2c", "1/3", "2/3", 0]], "relaxed_in": "r²SCAN", "starting_structure": "a calculated one from the Alexandria database"}, "values": {"mean_charges_e": {"Y": 1.68, "Fe": -0.21, "Si": -0.53}, "mean_basin_volumes_Å3": {"Y": 14.2, "Fe": 13.8, "Si": 15.2}}, "ground_state": {"method": "r²SCAN", "program": "our DFT code", "energy_above_hull_meV_per_atom": 35, "magnetic_order": "antiferromagnetic"}, "notes_on_the_results": {"notes": ["The remaining notes are on the crystal's structure and ground state.", "The crystal lies 35 meV per atom above another structure of this formula, one from Alexandria in space group P6_3/mmc."]}, "run_times": {"this_property": ["Our DFT code, r²SCAN single point with Bader charges (12 atoms, 700 k-points, spin-polarised): 26 s on 16 vCPUs (Intel Xeon)."]}}